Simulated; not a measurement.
{"formula": "Mg3IrAl3Si2", "space_group": "P-62m", "property": "plasma frequency and Fermi velocity", "method": {"name": "r²SCAN", "program": "The DFT code and BoltzTraP2 26.3.1", "known_error": "In our tests on 28 metals, its plasma frequencies missed the measured ones by 13% in the median and were mostly too high, most of all in the magnets Fe and FeSn, at 1.7 and 2.6 times the measured."}, "notes": ["BoltzTraP2 interpolated the bands from 288 irreducible k-points. The sums over the Fermi surface are at 300 K, without spin–orbit coupling. The plasma frequency is Drude's, unscreened. All electrons are taken to have one mean free path λ, which isn't calculated. Correlations that make electrons heavier are left out."], "structure": {"cell": {"a": 6.674, "c": 3.971}, "sites": [["Mg", "3f", 0.4048, 0, 0], ["Ir", "1a", 0, 0, 0], ["Al", "3g", 0.7559, 0, 0.5], ["Si", "2d", "1/3", "2/3", 0.5]], "relaxed_in": "r²SCAN", "starting_structure": "a calculated one from the Alexandria database"}, "values": {"plasma_frequency_eV": 5.24, "rms_fermi_velocity_1e5_m_per_s": 6.6, "resistivity_times_mean_free_path_1e-16_ohm_m2": 12.7, "lowest_plasma_frequency_eV": 5.15, "highest_plasma_frequency_eV": 5.41, "resistivity_times_mean_free_path_along_best_axis_1e-16_ohm_m2": 12.3, "resistivity_times_mean_free_path_along_worst_axis_1e-16_ohm_m2": 12.9}, "ground_state": {"method": "r²SCAN", "program": "dft", "energy_above_hull_meV_per_atom": 60, "magnetic_order": "none"}, "notes_on_the_results": {"notes": ["The plasma frequency is 5.15 eV in the ab plane and 5.41 along c, with a root mean square of 5.24. On their own k-mesh, these sums have 0.41 states per eV and atom at the Fermi level.", "The resistivity times λ is 12.9 × 10⁻¹⁶ Ω m² in the ab plane and 12.3 along c, with a harmonic mean of 12.7."]}, "run_times": {"this_property": ["r²SCAN single point with band energies, 2 runs (9 atoms, 360 k-points): 14 s (bands at 56 k-points) and 15 s (bands at 126 k-points) on 4 vCPUs (AMD EPYC).", "r²SCAN single point with band energies, 3 runs (9 atoms, 360 k-points): from 9 s (bands at 288 k-points) to 19 s (bands at 320 k-points) on 16 vCPUs (AMD EPYC), summing to 43 s.", "BoltzTraP2, band interpolation and Boltzmann transport, 3 runs (9 atoms): from 9 s (4 bands, 56 irreducible k-points) to 10 s (5 bands, 288 irreducible k-points) on 4 vCPUs (AMD EPYC), summing to 28 s.", "Together these used 15 vCPU-minutes."]}}